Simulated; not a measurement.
{"formula": "Y2ZnAs", "space_group": "Amm2", "property": "orbital make-up of the electronic states", "method": {"name": "r²SCAN, with Löwdin's projections of the states", "program": "our DFT code", "known_error": "In our tests on 61 crystals, our DFT code and VASP agreed within 0.05 eV on a centre and 1 point on a share nine times in ten, but another choice of orbitals often changes a share by 10 to 60% of itself, and typically moves a centre by 0.1 eV, or by 0.3 for an early metal's d and 0.7 for a metal's p."}, "notes": ["Our DFT code projects the states on free atoms' orbitals, made orthogonal by Löwdin's method, and our own script averages over energy, so counts and shares are approximate.", "A shell's centre is the mean energy of the middle 80% of its filled states, over all its element's atoms, and its marks are the means around their 10% and 90% points. Its count includes its share of the bonds, so a formally empty shell has one too.", "In our tests against measurement (in arXiv:1505.05245 and arXiv:2007.11150), r²SCAN put the d states of Zn and Cd 1.6 to 3.2 eV too high.", "Energies are from the Fermi level, and states are counted down to −17 eV. A shell may have gaps between its marks, so its centre is a mean and needn't be a level. Weight in a distant band can pull a mark far out, and the centre too.", "Densities of states are of both spins, and are converged to about 5%, except beside narrow peaks and in dips. Those at the Fermi level are averaged over about 0.1 eV, so beside a steep edge they take in its tail.", "The rest of the states lies in shells that aren't named, such as most elements' outer s, or in no orbital, as between the atoms. Most metals' empty p shells aren't projected on, so their neighbours' counts and shares take in part of that weight.", "The d shell of Y is wide enough to take in part of the neighbours' states, so its weight in the filled states and at the Fermi level can be too high."], "caution": "The crystal's structure or ground state is in some doubt; see the notes after the results.", "structure": {"cell": {"a": 4.011, "b": 4.182, "c": 10.855}, "sites": [["Y", "2a", 0, 0, 0], ["Y", "2b", 0.5, 0, 0.285], ["Zn", "2a", 0, 0, 0.7249], ["As", "2b", 0.5, 0, 0.5643]], "relaxed_in": "r²SCAN", "starting_structure": "a calculated one from the Alexandria database"}, "values": {"filled_shells": {"Y 4d": {"electrons_per_atom": 2.3, "centre_eV": -1.98, "lower_mark_eV": -6.6, "upper_mark_eV": -0.3}, "Zn 3d": {"electrons_per_atom": 9.9, "centre_eV": -7.47, "lower_mark_eV": -7.6, "upper_mark_eV": -7.4}, "As 4s": {"electrons_per_atom": 1.6, "centre_eV": -11.66, "lower_mark_eV": -12.0, "upper_mark_eV": -9.2}, "As 4p": {"electrons_per_atom": 4.0, "centre_eV": -3.48, "lower_mark_eV": -5.6, "upper_mark_eV": -2.1}}, "states_at_the_fermi_level_per_eV_per_atom": 0.46, "mean_states_per_eV_per_atom_in_ranges_from_the_fermi_level": {"−1.5 to 0 eV": 0.49, "−0.3 to 0 eV": 0.52, "0 to 0.3 eV": 0.59, "0 to 1.5 eV": 0.54}, "shares_at_the_fermi_level_percent": {"Y 4d": 81, "As 4p": 3, "Zn 3d": 1, "the rest": 15}, "states_at_the_fermi_level_per_eV_per_atom_of_its_element": {"Y 4d": 0.75, "Zn 3d": 0.013, "As 4s": 0.007, "As 4p": 0.054}}, "ground_state": {"method": "r²SCAN", "program": "our DFT code", "energy_above_hull_meV_per_atom": 117, "magnetic_order": "antiferromagnetic", "kind_of_order_is_decided_in_this_method": false}, "notes_on_the_results": {"notes": ["Within 1.5 eV of the Fermi level the density of states, per eV and atom and averaged over about 0.1 eV, is highest (0.73) at −0.65 eV. Within 1.5 eV of the Fermi level it is lowest (0.13) at the lower end of that range.", "The remaining notes are on the crystal's structure and ground state.", "The magnetic order is undecided, since the lowest states are too close to rank with confidence. Only some starts reach its moments, and DFT often gives such a metal moments that the real one lacks, so this one's may not be real."]}, "run_times": {"this_property": ["Our DFT code, r²SCAN single point with density of states (8 atoms, 324 k-points, 1,536-point k-mesh for the density of states, spin-polarised): 2.8 min on 16 vCPUs (Intel Xeon)."]}}